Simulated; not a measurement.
{"material": "amorphous Si₆₆Ba₂₀La₈Al₆ oxynitride with 17% N", "family": "silicate glasses and oxynitrides", "design": {"base": "Si", "second": "La", "second_percent": 8, "third": "Ba", "third_percent": 20, "fourth": "Al", "fourth_percent": 6, "nitrogen": 17}, "nominal_atomic_percent": {"Al": 2.31, "Ba": 7.71, "La": 3.08, "N": 10.45, "O": 51.01, "Si": 25.44}, "method": "One cell of this glass, which learned potentials quenched from the melt and DFT then relaxed. One cell's values scatter about the glass's. Springs kept the hot anions from pairing. So fast a quench leaves more disorder than a real glass has, and the composition may really crystallise or unmix. VASP then calculated the cells in r²SCAN+rVV10 at one k-point, without spin. A cell counts as relaxed if no force is over 0.15 eV/Å. A learned potential proposes how the ions follow a strain or a field, and directions in which it slides are pinned. That can leave one cell's modulus a fifth too high. The moduli are Voigt's averages, an upper bound. Neighbours are counted within 1.32 times the cation's usual distance to its three nearest anions, and their means are over the cations. The mean bond length averages each kind of bond's median. The formation energy is from the elements' crystals and molecules, whose runs had their own cutoff and k-meshes, with no correction. ε∞ and the Born charges are plain r²SCAN's. The spectrum is VASP's r²SCAN+U, with a U of 3 eV on La's 4f shell, in Dudarev's form. It is of independent electrons on a 2×2×2 mesh, with the empty bands raised by HSE06's shift from r²SCAN+U's levels. Tauc's line is fitted where α is 30,000 to 200,000 per cm, and no gap is given where it ends well below the cells' lowest transitions. The index is at 633 nm, from ε∞ in a finite field, with that spectrum's dispersion.", "check_against_measurements": {"summary": "Against measurements on dense films and bulk glasses of oxides and oxynitrides, this method's mean error, and its root-mean-square error in a change, were: density 1% low and 5% (45 cases); Young's modulus 18% low and 21% (29 cases); index 1% high and 3% (34 cases); dielectric constant κ 3% low and 37% (76 cases); Tauc gap 13% low and 23% (31 cases, and 1 with no value). Over amorphous materials of all sorts, they were 1% high and 2% for 50 bond lengths, and 1% high and 13% for 53 coordination numbers. No formation energy or thermal conductivity was compared. Those cases had no U on La, so the Tauc gap and the index with it haven't been compared with measurements.", "properties": {"density": {"bar": "met", "least_change_taken_as_resolved": "12%"}, "Young's modulus": {"bar": "missed, with an error in a change of 21% (23% among films), against a bar of 11% and 64% for predicting no change", "least_change_taken_as_resolved": "26%"}, "refractive index": {"bar": "missed, with an error in a change of 4.1% among films, against a bar of 3.5% and 19% for predicting no change", "least_change_taken_as_resolved": "7%"}, "dielectric constant κ": {"bar": "missed, with an error in a change of 37% (45% among films), against a bar of 15% and 90% for predicting no change", "least_change_taken_as_resolved": "45%"}, "Tauc gap": {"bar": "missed, with an error in a change of 23%, against a bar of 9% and 39% for predicting no change", "least_change_taken_as_resolved": "26%"}, "mean bond length": {"bar": "missed, with an error in a change of 2.7% among films, against a bar of 2% and 22% for predicting no change", "least_change_taken_as_resolved": "4%"}, "mean coordination number": {"bar": "missed, with an error in a change of 13% (15% among films), against a bar of 10% and 69% for predicting no change", "least_change_taken_as_resolved": "17%"}}}, "atoms_in_the_cell": {"Al": 2, "Ba": 8, "La": 4, "N": 10, "O": 52, "Si": 25}, "density_g_per_cm3": 3.814, "youngs_modulus_gpa": 79.715, "mean_coordination": 5.077, "mean_bond_length_angstrom": 2.139, "formation_energy_ev_per_atom": -2.848, "static_dielectric_constant": 9.715, "refractive_index": 1.722, "tauc_gap_ev": 5.312, "bulk_modulus_gpa": 63.49, "shear_modulus_gpa": 30.88, "electronic_dielectric_constant": 2.907, "hse06_gap_between_levels_at_gamma_ev": 4.6, "failures": [], "structure_from_the_learned_potential": {"cubic_cell_side_angstrom": 11.366, "positions_angstrom": {"Al": [[6.528, 2.891, 7.756], [3.972, 3.618, 3.517]], "Ba": [[7.003, 8.197, 3.439], [7.446, 10.32, 7.609], [2.472, 5.52, 1.336], [8.861, 5.992, 8.16], [9.319, 11.356, 1.926], [7.009, 3.931, 1.252], [9.953, 7.17, 0.991], [1.528, 5.689, 8.987]], "La": [[2.126, 0.849, 3.703], [3.574, 9.198, 10.777], [6.213, 1.33, 4.361], [0.924, 6.556, 5.244]], "N": [[3.364, 10.196, 4.87], [10.208, 3.186, 7.098], [10.574, 9.809, 11.272], [0.552, 3.622, 11.076], [10.958, 3.622, 4.81], [3.266, 6.94, 6.29], [8.9, 8.432, 6.366], [4.202, 3.606, 1.688], [8.243, 4.558, 5.355], [10.346, 9.776, 8.422]], "O": [[5.12, 6.765, 8.283], [4.471, 7.725, 4.035], [3.549, 5.277, 4.138], [9.017, 10.588, 4.651], [10.233, 1.109, 9.028], [4.581, 9.225, 7.269], [2.608, 2.363, 8.529], [6.753, 6.631, 1.438], [6.269, 8.312, 10.672], [1.365, 2.002, 6.3], [9.696, 8.261, 3.579], [7.942, 9.255, 1.234], [2.101, 1.861, 1.26], [4.077, 1.973, 4.232], [8.119, 10.267, 10.146], [3.953, 2.181, 10.758], [3.35, 9.437, 2.207], [7.988, 1.986, 7.992], [10.676, 5.72, 10.047], [1.837, 8.254, 3.56], [5.265, 2.064, 8.568], [3.411, 0.326, 7.044], [1.559, 7.971, 0.811], [4.266, 7.165, 0.386], [6.61, 4.545, 8.335], [2.926, 7.996, 8.887], [5.888, 10.614, 0.213], [1.228, 4.67, 6.684], [5.961, 10.623, 2.974], [5.805, 5.878, 5.417], [9.058, 7.914, 9.895], [6.052, 5.675, 10.511], [0.88, 10.322, 1.919], [9.41, 4.607, 0.7], [5.723, 11.13, 6.001], [4.303, 0.78, 1.556], [0.484, 5.43, 3.067], [11.226, 2.8, 2.222], [1.116, 0.135, 8.11], [5.985, 3.866, 3.743], [11.194, 9.153, 5.711], [6.928, 1.282, 1.756], [10.244, 0.319, 6.63], [1.981, 3.301, 3.608], [11.218, 7.199, 7.407], [8.9, 1.831, 4.962], [9.385, 3.48, 9.712], [11.298, 0.92, 0.444], [4.105, 4.399, 9.218], [11.174, 0.595, 4.094], [6.068, 3.153, 6.109], [1.914, 10.653, 10.862]], "Si": [[3.406, 8.95, 3.818], [0.606, 2.384, 0.794], [9.947, 0.54, 5.073], [5.431, 5.37, 9.039], [0.519, 10.737, 0.264], [7.143, 9.564, 11.272], [4.241, 10.526, 6.249], [5.842, 6.941, 0.176], [0.396, 3.361, 6.308], [6.594, 4.414, 5.164], [10.889, 11.347, 8.078], [10.381, 4.325, 10.815], [9.635, 9.394, 9.987], [4.274, 6.379, 5.056], [9.471, 2.447, 8.473], [1.751, 8.944, 2.036], [0.457, 3.829, 3.359], [9.39, 3.39, 5.495], [4.006, 2.726, 9.268], [3.696, 2.218, 0.989], [3.908, 7.733, 7.632], [2.159, 1.203, 7.499], [5.797, 0.121, 1.626], [9.678, 9.036, 4.96], [10.444, 8.59, 7.139]]}}, "structure_relaxed_by_dft": {"cubic_cell_side_angstrom": 11.377, "positions_angstrom": {"Al": [[6.522, 2.897, 7.758], [3.967, 3.643, 3.529]], "Ba": [[7.017, 8.216, 3.44], [7.509, 10.385, 7.593], [2.461, 5.511, 1.323], [8.876, 5.996, 8.192], [9.343, 11.356, 1.928], [6.993, 3.941, 1.257], [9.958, 7.16, 1.012], [1.527, 5.705, 8.997]], "La": [[2.114, 0.864, 3.71], [3.591, 9.199, 10.799], [6.188, 1.339, 4.347], [0.96, 6.539, 5.246]], "N": [[3.372, 10.237, 4.862], [10.215, 3.165, 7.102], [10.595, 9.814, 11.283], [0.554, 3.611, 11.086], [10.96, 3.625, 4.819], [3.267, 6.96, 6.295], [8.931, 8.435, 6.373], [4.203, 3.614, 1.703], [8.241, 4.552, 5.357], [10.387, 9.766, 8.433]], "O": [[5.127, 6.785, 8.287], [4.487, 7.751, 4.043], [3.538, 5.304, 4.144], [9.029, 10.588, 4.656], [10.218, 1.086, 9.039], [4.587, 9.246, 7.264], [2.606, 2.385, 8.518], [6.757, 6.635, 1.448], [6.275, 8.318, 10.695], [1.367, 1.999, 6.285], [9.719, 8.276, 3.571], [7.963, 9.258, 1.231], [2.104, 1.86, 1.288], [4.058, 1.996, 4.246], [8.146, 10.265, 10.148], [3.903, 2.207, 10.769], [3.347, 9.449, 2.199], [7.987, 1.997, 7.994], [10.691, 5.72, 10.07], [1.856, 8.263, 3.578], [5.272, 2.084, 8.605], [3.42, 0.336, 7.051], [1.536, 7.959, 0.832], [4.268, 7.158, 0.393], [6.609, 4.555, 8.327], [2.935, 8.008, 8.902], [5.917, 10.634, 0.198], [1.227, 4.662, 6.706], [5.956, 10.619, 2.961], [5.807, 5.89, 5.426], [9.074, 7.913, 9.901], [6.065, 5.685, 10.517], [0.87, 10.322, 1.932], [9.423, 4.592, 0.707], [5.74, 11.16, 6.006], [4.322, 0.788, 1.541], [0.47, 5.446, 3.07], [11.237, 2.805, 2.226], [1.114, 0.156, 8.117], [5.966, 3.88, 3.749], [11.224, 9.153, 5.709], [6.951, 1.277, 1.772], [10.251, 0.299, 6.637], [1.973, 3.329, 3.613], [11.244, 7.185, 7.402], [8.894, 1.82, 4.971], [9.406, 3.473, 9.721], [11.32, 0.912, 0.45], [4.106, 4.42, 9.233], [11.175, 0.601, 4.097], [6.06, 3.157, 6.11], [1.94, 10.662, 10.906]], "Si": [[3.424, 8.978, 3.82], [0.61, 2.378, 0.802], [9.948, 0.533, 5.082], [5.439, 5.387, 9.042], [0.53, 10.74, 0.27], [7.166, 9.57, 11.276], [4.253, 10.549, 6.248], [5.849, 6.945, 0.18], [0.39, 3.358, 6.315], [6.589, 4.423, 5.168], [10.9, 11.344, 8.088], [10.396, 4.314, 10.829], [9.665, 9.39, 9.994], [4.279, 6.404, 5.063], [9.476, 2.438, 8.481], [1.745, 8.943, 2.046], [0.442, 3.842, 3.366], [9.392, 3.385, 5.504], [3.996, 2.746, 9.279], [3.699, 2.228, 0.997], [3.914, 7.755, 7.637], [2.163, 1.213, 7.495], [5.813, 0.12, 1.616], [9.703, 9.037, 4.962], [10.476, 8.584, 7.142]]}}, "run_times": ["melt and quench on the learned potential PET-MAD-S 1.6 (with VASP's single points, to correct its pressure), 6 runs (99 to 101 atoms): 7,396 to 8,156 s each on 4 vCPUs (AMD EPYC).", "r²SCAN+rVV10 relaxation in VASP, 6 runs (99 to 101 atoms): 236 to 868 s each on 16 vCPUs (AMD EPYC, Intel Xeon).", "r²SCAN response to a field in VASP, 4 runs (99 to 101 atoms): 1,182 to 3,063 s each on 16 vCPUs (AMD EPYC, Intel Xeon).", "r²SCAN+rVV10 force constants in VASP, 4 runs (99 to 101 atoms): 620 to 757 s each on 16 vCPUs (AMD EPYC, Intel Xeon).", "r²SCAN+rVV10 elastic constants in VASP, 6 runs (99 to 101 atoms): 890 to 1,211 s each on 16 vCPUs (AMD EPYC, Intel Xeon).", "HSE06 levels in VASP, 4 runs (99 to 101 atoms): 187 to 277 s each on 16 vCPUs (AMD EPYC).", "r²SCAN+U levels in VASP, 4 runs (99 to 101 atoms): 130 to 294 s each on 4 vCPUs (AMD EPYC).", "r²SCAN+U optical spectrum in VASP, 4 runs (99 to 101 atoms): 585 to 961 s each on 16 vCPUs (AMD EPYC, Intel Xeon)."]}